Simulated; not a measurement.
{"step": "CH3CH(CH3)OH* → CH3CH(CH2)OH* + H*", "covered_by": "CO*, 10 in the cell, or 9.8 a nm²", "face": "Ru(0001)", "about": "Part of a network of reactions for the thermal atomic layer deposition of Ru on itself. The slab was cut from the crystal at rev-vdW-DF2's lattice (a = 2.711, c = 4.276 Å), and is 6.4 Å thick, with its lowest 50% of atoms held. In rev-vdW-DF2's tests of this slab with Cl, CO and an adatom, a finer k-mesh than the energies' moved an energy of adsorption by up to 0.01 eV (0.5%), a wider cell (where the site was the same) by 0.01 eV (0.6%), and more held layers by 0.07 eV (3.3%), where the percentages are of those energies' mean size.", "method": "Plane-wave PAW DFT in our DFT code. rev-vdW-DF2 made the structures and vibrations, from starts that learned potentials proposed, and r²SCAN+rVV10, optB88-vdW and RPBE are single points on those structures. optB88-vdW is close kin to rev-vdW-DF2, so their agreement shows little. RPBE has no dispersion, so it binds large fragments too weakly, to the slab and to each other. A star marks what is adsorbed. Energies are electronic, with no zero-point energy unless they say so. PET-MAD ran with D3 dispersion. The slab is Ru64, with its lowest 32 atoms held, in a cell of 1.02 nm² by 25 Å, with a dipole correction. Its k-mesh is 2×2 shifted for structures and 3×3 shifted for energies, which are extrapolated from a Gaussian smearing of 0.2 eV. Each energy had a search for lower electronic states. rev-vdW-DF2's also tested for a magnet, and the other methods have spin only where it found one. In a bond or a structure the slab's atoms are marked (s) and the layer's (l), and z is from the slab's highest atom under the layer alone. Atoms count as bonded within 1.22 times the sum of their covalent radii plus 0.1 Å, and hollows of different stacking aren't told apart. Wavenumbers are with the slab held still, so by the reduced mass the stretch of a bond to one of its atoms is too low, by up to about half where that atom is much the lighter. The layer is held still too, so the stretch of a heavy atom's bond to one of its light atoms can be several times too low. The layer's copies are spectators, and whatever the equation names is added to them. Every structure has that same count, which stay whole on the slab but are arranged anew, and its energy is taken against the layer alone, as its own search arranged it, which needn't be the lowest way. What is added can squeeze the spectators into the rest of a small cell, which can cost more than on a wide face at this coverage. Only a metal atom that is added, bare or in a complex, may bond to spectators, and not if one of its ligands is their like. Any other bond to one counts as another species, and so as another step. Whether such a layer would form, or last at a process's temperature, isn't tested here. Each reactant and product is at its lowest found, in a cell of its own with the whole layer.", "the_layer_alone_in_rev-vdW-DF2": {"copies_by_their_bonds": {"C to 3 Ru": 7, "C to 1 Ru": 3}}, "search": "The learned potential PET-MAD began 18 scans and 40 guesses with the bonds half made, tried tops in 112 further arrangements of the spectators, and refined the lowest. DFT tried 3 of its lowest paths, and a lower one may exist. Moves between sites, of the spectators too, are taken to be faster than the step.", "known_errors": ["Against 15 barriers of small molecules on Ru, Rh, Ir and NiAl, derived from measurements (three are those of functionals that match molecular beams, one of them RPBE), the mean absolute error was 0.41 eV (46% of the mean size) in rev-vdW-DF2, 0.50 (55%) in r²SCAN+rVV10, 0.35 (39%) in optB88-vdW and 0.16 (18%) in RPBE. On average rev-vdW-DF2 put the 7 from the gas 0.56 eV (77%) too low, the 5 splittings on the surface 0.29 eV (31%) too low and the 3 recombinations 0.28 eV (22%) too high. In rev-vdW-DF2, 29 differences between them of over 0.2 eV (0.87 on average) were 58% off, and 86% had the right sign. So rev-vdW-DF2 missed our pass mark (0.2 eV and 25%, with differences under 50% off and 85% right in sign). RPBE met it. Trends between faces are barely tested. No measured case had a halogen, a precursor or a large ligand, or was on Mo or a silicide.", "That check is of clean faces. Among spectators only two values were checked, water's binding among O on Ru and CO's barrier to burning among O on Rh (with 0.44 of a layer, against the measured 0.5), and the mean absolute error was 0.18 eV (20% of the mean size) in rev-vdW-DF2, 0.33 (37%) in r²SCAN+rVV10, 0.18 (21%) in optB88-vdW and 0.27 (30%) in RPBE. These are too few for a pass.", "A lower arrangement may exist. A fragment that is no step's reactant has seldom had such a start.", "Of 161 random states and tops on covered faces, a search twice as long from another seed found one lower by over 0.1 eV for 29 (18%), by 1.12 eV at most, and only a higher one for 25. It found one for 1 of the 2 that had none.", "In 14 random cases with no spin in the narrower cells, VASP's r²SCAN+rVV10 gave the saddles' heights over their two ends within 0.008 eV of this program's on average (1.0% of their mean size), and 0.04 eV at worst."], "outcome": "The top is a saddle that was converged on DFT's forces, with a negative curvature along its mode. DFT relaxations from its two sides gave the structures before and after it. Those could stop at 0.05 eV/Å, so either may be a shelf and no true minimum.", "top_above_the_reactants_eV": {"covered": {"rev-vdW-DF2": 1.01, "r²SCAN+rVV10": 1.0, "optB88-vdW": 1.15, "RPBE": 1.43, "range": "0.43 eV, 37% of their mean size (0.15 eV without RPBE)"}, "clean": {"rev-vdW-DF2": 0.6, "r²SCAN+rVV10": 0.57, "optB88-vdW": 0.71, "RPBE": 0.86}}, "top_above_the_free_molecule_eV": {"covered": {"rev-vdW-DF2": -0.03, "r²SCAN+rVV10": -0.25, "optB88-vdW": -0.03, "RPBE": 1.93, "range": "2.18 eV, 389% of their mean size (0.22 eV without RPBE)", "signs": "differ, but only by RPBE's"}, "clean": {"rev-vdW-DF2": -0.31, "r²SCAN+rVV10": -0.54, "optB88-vdW": -0.25, "RPBE": 0.84}}, "rise_of_the_top_from_the_clean_face_eV": {"rev-vdW-DF2": 0.28, "r²SCAN+rVV10": 0.29, "optB88-vdW": 0.23, "RPBE": 1.09, "range": "0.86 eV, 182% of their mean size (0.06 eV without RPBE)", "signs": "agree"}, "rates": {"about": "By transition-state theory, at kT/h over the highest in free energy of the top and the two sides, with no tunnelling, diffusion or count of equivalent paths. Where two fragments meet, a constant is per site, and is to be multiplied by both coverages. The adsorbate's atoms vibrate harmonically on a rigid slab, with imaginary modes and those under 50 cm⁻¹ raised to that, which understates the entropy of what is loosely bound. They leave out the layer's own vibrations and the entropy of its arrangements. The products apart have no energy here, so no rise to them is counted.", "°C": [200, 300, 400], "forward": {"rev-vdW-DF2_zero_point_change_to_the_top_eV": -0.15, "rev-vdW-DF2_prefactor_over_the_top_at_300_°C_per_s": "1.3e+12", "log10_rate_constant_per_s": {"rev-vdW-DF2": [2.9, 4.5, 5.7], "r²SCAN+rVV10": [3.0, 4.6, 5.7], "optB88-vdW": [1.4, 3.3, 4.6], "RPBE": [-1.6, 0.8, 2.5], "range": [4.6, 3.8, 3.2], "range_without_RPBE": [1.6, 1.3, 1.1]}}, "from_the_gas": {"about": "Of an ideal gas that is trapped at every collision, and then either leaves or takes this step, on 15 sites a nm². It assumes a free way to where the path begins, which may be a ready hole in the layer, so the real chance may be orders of magnitude lower.", "collisions_per_site_and_s_at_10_Pa": [10000.0, 9500.0, 8700.0], "log10_chance_per_collision_if_the_way_in_is_free": {"rev-vdW-DF2": [-4.6, -4.7, -4.7], "r²SCAN+rVV10": [-2.3, -2.8, -3.1], "optB88-vdW": [-4.7, -4.7, -4.7], "RPBE": [-25.5, -21.9, -19.4], "range": [23.2, 19.1, 16.3], "range_without_RPBE": [2.4, 1.9, 1.6]}}}, "in_rev-vdW-DF2": {"apart": {"CH3CH(CH3)OH*": "O to 1 Ru", "H*": "H to 3 Ru"}, "along_the_path": {"before": {"eV_against_the_top_on_the_structures_mesh": -1.02, "parting_C1–H3_Å": 1.11, "bonded": "O to 1 Ru"}, "top": {"eV_against_the_top_on_the_structures_mesh": 0.0, "parting_C1–H3_Å": 1.57, "bonded": "C to 1 Ru; H to 2 Ru; O to 1 Ru"}, "after": {"eV_against_the_top_on_the_structures_mesh": -0.13, "parting_C1–H3_Å": 2.0, "bonded": "C to 1 Ru; H to 3 Ru; O to 1 Ru"}}, "at_the_top": {"bonds_to_the_slab_Å": {"C1–Ru(s)": [2.48], "H3–Ru(s)": [1.74, 2.0], "O11–Ru(s)": [2.18]}, "own_bonds_Å": {"C1–C5": 1.52, "C5–C7": 1.52, "C5–O11": 1.46}, "bader_charge_e": 0.08, "bader_charges_e": {"C1": -0.16, "C5": 0.44, "C7": 0.01, "O11": -1.06}, "work_function_eV": {"the_layer_alone": 6.91, "with_it": 6.04}, "wavenumbers_cm-1": "738i 123 141 180 207 219 236 246 349 434 471 509 565 752 816 916 975 1038 1088 1134 1174 1288 1345 1353 1366 1396 1435 1444 1549 2950 2979 3012 3061 3078 3092 3437", "to_the_nearest_spectators_Å": ["H12–O(l) 2.04", "H6–O(l) 2.04", "H9–O(l) 2.35"], "structure_Å": "C1 0.00 0.00 2.45; H2 -0.15 0.98 2.93; H3 -0.86 0.21 1.16; H4 -0.87 -0.63 2.69; C5 1.26 -0.66 2.99; H6 2.07 0.06 3.08; C7 1.01 -1.27 4.37; H8 0.72 -0.48 5.07; H9 0.23 -2.04 4.34; H10 1.94 -1.72 4.75; O11 1.70 -1.71 2.08; H12 2.49 -2.16 2.47; Ru(s) 0.44 0.79 0.15; Ru(s) -2.29 0.84 -0.08; Ru(s) 1.79 -1.51 -0.09; O(l) 4.35 -2.98 2.59; O(l) 2.01 2.05 2.60; O(l) -0.94 -3.05 2.57"}}, "notes": ["In RPBE the reactant lies above the free molecule at this structure, so barriers and rates from that state mean little there."], "doubts": ["The barrier to getting through the layer from the gas has no estimate here, and may be what limits this step."], "run_times": ["a search for a fragment's layers with the learned potential PET-MAD (104 atoms): 2,716 s on 16 vCPUs (AMD EPYC).", "anneals by molecular dynamics, and relaxations with a learned potential, and not DFT (84 atoms): 67 s on one shared H100.", "relaxations with a learned potential, and not DFT (84 atoms): 2 s on one shared H100.", "rev-vdW-DF2 relaxation of a slab in our DFT code, 4 runs (84 atoms): 60 to 220 s each on 16 vCPUs (AMD EPYC, Intel Xeon).", "rev-vdW-DF2 single point on a slab in our DFT code, with a search for lower electronic states, 4 runs (84 to 96 atoms): 28 to 347 s each on 16 vCPUs (AMD EPYC).", "a search for a fragment's poses with the learned potential PET-MAD (76 atoms): 499 s on 16 vCPUs (AMD EPYC).", "a search for a step's saddles with the learned potential PET-MAD, 2 runs (76 to 96 atoms): 491 to 3,235 s each on 16 vCPUs (AMD EPYC, Intel Xeon).", "a search for a fragment's poses among spectators with the learned potential PET-MAD (96 atoms): 730 s on 16 vCPUs (Intel Xeon).", "rev-vdW-DF2 search for a saddle and its ends in our DFT code, with the learned potential PET-MAD choosing the steps (96 atoms): 949 s on 16 vCPUs (AMD EPYC).", "r²SCAN+rVV10 single point on a slab in our DFT code, with a search for lower electronic states, 2 runs (84 to 96 atoms): 264 to 405 s each on 16 vCPUs (Intel Xeon).", "optB88-vdW single point on a slab in our DFT code, with a search for lower electronic states, 2 runs (84 to 96 atoms): 94 to 328 s each on 16 vCPUs (AMD EPYC, Intel Xeon).", "RPBE single point on a slab in our DFT code, with a search for lower electronic states, 2 runs (84 to 96 atoms): 40 to 48 s each on 16 vCPUs (AMD EPYC).", "rev-vdW-DF2 force constants of an adsorbate by finite differences in our DFT code, 2 runs (96 atoms): 943 to 1,321 s each on 16 vCPUs (Intel Xeon)."]}